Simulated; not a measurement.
{"formula": "SrLa2Mg", "space_group": "P4mm", "property": "plasma frequency and Fermi velocity", "method": {"name": "r²SCAN", "program": "The DFT code and BoltzTraP2 26.3.1", "known_error": "In our tests on 28 metals, its plasma frequencies missed the measured ones by 13% in the median and were mostly too high, most of all in the magnets Fe and FeSn, at 1.7 and 2.6 times the measured."}, "notes": ["BoltzTraP2 interpolated the bands from 845 irreducible k-points. The sums over the Fermi surface are at 300 K, without spin–orbit coupling. The plasma frequency is Drude's, unscreened. All electrons are taken to have one mean free path λ, which isn't calculated. Correlations that make electrons heavier are left out.", "These are the figures of the magnetic order that is given, and can change much with that order.", "The remaining notes are on the crystal's structure and ground state.", "r²SCAN can give a metal moments that are too large, or that the real one lacks, and can choose the wrong order."], "caution": "The crystal's structure or ground state is in some doubt; see the notes after the results.", "structure": {"cell": {"a": 3.925, "c": 9.953}, "sites": [["Sr", "1a", 0, 0, 0], ["La", "1a", 0, 0, 0.4417], ["La", "1b", 0.5, 0.5, 0.6808], ["Mg", "1b", 0.5, 0.5, 0.235]], "relaxed_in": "r²SCAN", "starting_structure": "a calculated one from the Alexandria database"}, "values": {"plasma_frequency_eV": 2.73, "rms_fermi_velocity_1e5_m_per_s": 3.24, "resistivity_times_mean_free_path_1e-16_ohm_m2": 22.7, "lowest_plasma_frequency_eV": 2.71, "highest_plasma_frequency_eV": 2.74, "resistivity_times_mean_free_path_along_best_axis_1e-16_ohm_m2": 22.4, "resistivity_times_mean_free_path_along_worst_axis_1e-16_ohm_m2": 23.2, "spin_polarisation_of_current_percent": -26}, "ground_state": {"method": "r²SCAN", "program": "dft", "energy_above_hull_meV_per_atom": 72, "magnetic_order": "ferromagnetic", "kind_of_order_is_decided_in_this_method": false}, "notes_on_the_results": {"notes": ["The plasma frequency is 2.74 eV in the ab plane and 2.71 along c, with a root mean square of 2.73.", "The resistivity times λ is 22.4 × 10⁻¹⁶ Ω m² in the ab plane and 23.2 along c, with a harmonic mean of 22.7.", "The mean plasma frequency is 1.66 eV for the majority spin and 2.16 eV for the minority spin, which add in squares. In these sums the two spins have 0.41 and 0.63 states per eV and atom, with root-mean-square velocities of 3.15 and 3.30 × 10⁵ m/s. With one relaxation time, the current's spin polarisation is 26%, in favour of the minority spin.", "The remaining notes are on the crystal's structure and ground state.", "The magnetic order is undecided, since a rougher run with opposed spins, which are slight within the atomic spheres, ended near or below parallel spins and wasn't followed up."]}, "run_times": {"this_property": ["r²SCAN single point with band energies, 7 runs (4 atoms, 1,568 k-points, spin-polarised): from 36 s (bands at 60 k-points) to 52 s (bands at 355 k-points) on 16 vCPUs, summing to 5.4 min.", "BoltzTraP2, band interpolation and Boltzmann transport, 4 runs (4 atoms, 8 bands): from 3 s (60 irreducible k-points) to 8 s (845 irreducible k-points) on 4 vCPUs (Intel Xeon), summing to 18 s.", "Together these used 88 vCPU-minutes."]}}